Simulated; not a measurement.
{"formula": "CoCrTe6", "space_group": "R-3", "property": "electric field gradients and quadrupole couplings", "method": {"name": "r²SCAN", "program": "dft", "known_error": "In our tests on 74 crystals, none a known magnet or with a U, 83 quadrupole couplings lay typically 10% from the measured ones, but small ones can be far off, and in four salts with nearly degenerate d orbitals Fe's Mössbauer splittings were mostly 1.6 to 3 times too large."}, "notes": ["The gradients are for atoms at rest. Vzz is the tensor's principal value of largest size. A coupling is the size of eQVzz/h, for the isotope's tabulated quadrupole moment Q (Stone, IAEA, INDC(NDS)-0833, 2021).", "Spin–orbit coupling is left out, which can move the gradients at and beside Te. In our tests it moved some heavy elements' by next to nothing, and Bi's in Bi₂Se₃ by over half.", "The remaining notes are on the crystal's structure and ground state.", "r²SCAN can give a metal moments that are too large, or that the real one lacks, and can choose the wrong order."], "caution": "Some of these results are doubtful; see the notes after them.", "structure": {"cell": {"a": 6.732, "c": 15.552}, "sites": [["Co", "3a", 0, 0, 0], ["Cr", "3b", 0, 0, 0.5], ["Te", "18f", 0.0045, 0.3673, 0.42]], "relaxed_in": "r²SCAN", "starting_structure": "a calculated one from the Alexandria database"}, "values": {"sites": {"Co": {"Vzz_1e21_V_per_m2": 0.71, "asymmetry": 0.17, "Vzz_axis": "at 54° to its shortest bond (to Te)", "isotope": "59Co", "quadrupole_coupling_size_MHz": 7.16, "highest_NQR_line_MHz": 1.53}, "Cr": {"Vzz_1e21_V_per_m2": 0.35, "asymmetry": 0.65, "isotope": "53Cr", "quadrupole_coupling_size_MHz": 1.26, "highest_NQR_line_MHz": 0.675}, "Te": {"Vzz_1e21_V_per_m2": 37.9, "asymmetry": 0.63}}}, "ground_state": {"method": "r²SCAN", "program": "dft", "energy_above_hull_meV_per_atom": 138, "magnetic_order": "antiferromagnetic"}, "notes_on_the_results": {"notes": ["At Co, a coarser mesh of k-points changes the gradient by 10%.", "By Löwdin's projections, Co's d orbitals hold 7.98 electrons, and dxy + dx²−y² − (dxz + dyz)/2 − dz² is +0.01, with z along the axis of Vzz. These counts move charge from anions to cations, so they compare only between sites with like neighbours, and to about 0.03 electron. A positive imbalance makes Vzz more positive, but uneven p orbitals, which aren't counted, often outweigh it.", "At Cr and Te, a coarser mesh of k-points may change the gradient by up to a quarter, or by 0.04 × 10²¹ V/m² where it is small.", "The gradients are those of the magnetic state, whose order, uneven filling of the orbitals or slight distortion can give a site a gradient or an asymmetry that the structure's symmetry forbids. Where it makes a site's atoms differ, the largest is given. Vzz runs from +36.6 to +37.9 at Te. An NQR line leaves out the hyperfine field of that order, which would split it."]}, "run_times": {"this_property": ["r²SCAN single point with electric field gradients, 2 runs (16 atoms, spin-polarised): 2.2 min (240 k-points) and 2.3 min (480 k-points) on 16 vCPUs.", "r²SCAN single point (16 atoms, 240 k-points, spin-polarised): 86 s on 16 vCPUs (AMD EPYC).", "Together these used 94 vCPU-minutes."]}}